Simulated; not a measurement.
{"formula": "SrMg4Au", "space_group": "Pmma", "property": "electric field gradients and quadrupole couplings", "method": {"name": "r²SCAN", "program": "dft", "known_error": "These runs use's own PAW data, which differ from the ground state's."}, "notes": ["The gradients are for atoms at rest. Vzz is the tensor's principal value of largest size. A coupling is the size of eQVzz/h, for the isotope's tabulated quadrupole moment Q (Stone, IAEA, INDC(NDS)-0833, 2021). A site's number counts its element's sites in the structure's order.", "Spin–orbit coupling is left out, which can move the gradients at and beside Au. In our tests it moved some heavy elements' by next to nothing, and Bi's in Bi₂Se₃ by over half."], "caution": "Some of these results are doubtful; see the notes after them.", "values": {"sites": {"Sr": {"Vzz_1e21_V_per_m2": 3.75, "asymmetry": 0.57, "isotope": "87Sr", "quadrupole_coupling_size_MHz": 27.6, "highest_NQR_line_MHz": 4.48}, "Mg1": {"Vzz_1e21_V_per_m2": -2.38, "asymmetry": 0.13, "isotope": "25Mg", "quadrupole_coupling_size_MHz": 11.4, "highest_NQR_line_MHz": 3.42}, "Mg2": {"Vzz_1e21_V_per_m2": 0.54, "asymmetry": 0.61, "isotope": "25Mg", "quadrupole_coupling_size_MHz": 2.6, "highest_NQR_line_MHz": 0.733}, "Mg3": {"Vzz_1e21_V_per_m2": 0.93, "asymmetry": 0.24, "isotope": "25Mg", "quadrupole_coupling_size_MHz": 4.45, "highest_NQR_line_MHz": 1.32}, "Au": {"Vzz_1e21_V_per_m2": 4.92, "asymmetry": 0.94, "Vzz_axis": "along c", "isotope": "197Au", "quadrupole_coupling_size_MHz": 65.1, "highest_NQR_line_MHz": 37.1}}}, "structure": {"cell": {"a": 8.865, "b": 4.379, "c": 7.896}, "sites": [["Sr", "2e", 0.25, 0, 0.4027], ["Mg", "2a", 0, 0, 0], ["Mg", "2f", 0.25, 0.5, 0.0429], ["Mg", "4j", 0.0662, 0.5, 0.7087], ["Au", "2e", 0.25, 0, 0.8066]], "relaxed_in": "r²SCAN", "starting_structure": "a calculated one from the Alexandria database"}, "ground_state": {"method": "r²SCAN", "program": "dft", "energy_above_hull_meV_per_atom": 11, "magnetic_order": "none"}, "notes_on_the_results": {"notes": ["At Au, a coarser mesh of k-points changes the gradient by 10%.", "By Löwdin's projections in the DFT code, Au's d orbitals hold 9.80 electrons, and dxy + dx²−y² − (dxz + dyz)/2 − dz² is +0.01, with z along the axis of Vzz. These counts move charge from anions to cations, so they compare only between sites with like neighbours, and to about 0.03 electron. A positive imbalance makes Vzz more positive, but uneven p orbitals, which aren't counted, often outweigh it.", "The gradient at Au is less sure than the known error says. Those of linear gold(I) were 11 to 38% too small, and those of square-planar gold(III) up to 1.9 mm/s off, most of all where the measured one is near zero.", "At Sr, Mg1, Mg2 and Mg3, a coarser mesh of k-points may change the gradient by up to a quarter, or by 0.04 × 10²¹ V/m² where it is small.", "Where the asymmetry is near 1, Vzz's sign and axis say little."]}, "run_times": {"this_property": ["r²SCAN single point with electric field gradients (12 atoms, 600 k-points): 1.8 min on 4 vCPUs (Intel Xeon).", "r²SCAN single point with electric field gradients on a coarser k-mesh as a check (12 atoms, 320 k-points): 44 s on 4 vCPUs (Intel Xeon).", "r²SCAN single point (12 atoms, 320 k-points): 14 s on 16 vCPUs (AMD EPYC).", "Together these used 14 vCPU-minutes."]}}